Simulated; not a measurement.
{"formula": "Nb2Co2GaBi", "space_group": "I-42d", "property": "relaxed structure and formation energy", "method": {"name": "r²SCAN", "program": "dft", "known_error": "On alloys and other crystals with few anions or none in our tests, it missed measured formation enthalpies by 0.05 eV per atom and volumes by 1.5% on average. Its competing phases and elements may have used any of our builds. Put on one zero, their energies agreed within 0.13 meV per atom in nine of ten, but about one magnetic run in fifty ended in another state."}, "notes": ["A learned potential took the relaxation's first steps, and DFT finished it. No distortion of lower symmetry was looked for, except any that an order of spins or orbitals brings, so the crystal may be unstable against one.", "The values with spin–orbit coupling rest on a further run, with no atom moved. All the others leave it out. In our tests on four compounds of Pb, formation energies lay 0.12 eV per atom below measured enthalpies on average without the coupling, and 0.03 below with it.", "The hull is built from a list of measured and predicted phases of these elements, in the same method. Most of those were relaxed by a learned potential and then loosely by DFT, which in a few left the potential's cell as it was.", "In our tests the cohesive energies of 22 transition metals missed by 0.4 eV per atom on average, and a compound carries its elements' errors in proportion.", "Without spin–orbit coupling, which lowers free atoms of Tl, Pb, Bi and Po, the cohesive energy is too high.", "Our list of phases has no other structure of this formula, so none was compared.", "r²SCAN puts the magnetic metals Cr, Fe and Co too low in energy beside many of their compounds, so one that has been made can seem unstable, most of all where that element is among its competing phases. In our tests, the formation energies of CoSb, Co₂P, Zr₂Co, HfCo₂, FeGe, FeSi and Cr₃Si lay about 0.1 to 0.2 eV per atom above measured ones, but those of Pt's alloys with Cr or Fe (CrPt₃, FePt, FePt₃ and Fe₃Pt) lay about as far below.", "In an intermetallic compound, boride, carbide or silicide of a transition metal, the gap in r²SCAN can be too wide as well as too narrow."], "structure": {"cell": {"a": 5.888, "c": 11.726}, "sites": [["Nb", "8c", 0, 0, 0.2403], ["Co", "8d", 0.2376, 0.25, 0.125], ["Ga", "4a", 0, 0, 0], ["Bi", "4b", 0, 0, 0.5]], "relaxed_in": "r²SCAN", "before_relaxation": {"source": "a calculated one from the Open Quantum Materials Database", "space_group": "I-42d", "cell": {"a": 5.931, "c": 11.804}, "sites": [["Nb", "8c", 0, 0, 0.2407], ["Co", "8d", 0.2371, 0.25, 0.125], ["Ga", "4a", 0, 0, 0], ["Bi", "4b", 0, 0, 0.5]]}}, "values": {"formation_energy_eV_per_atom": -0.175, "energy_above_hull_meV_per_atom": 74, "cohesive_energy_eV_per_atom": 4.75, "band_gap_eV": 1.1, "gap_is_direct": true, "least_direct_gap_eV": 1.1, "density_g_per_cm3": 9.52, "volume_Å3_per_atom": 16.94, "magnetic_order": "none", "formation_energy_with_spin_orbit_eV_per_atom": -0.153, "band_gap_with_spin_orbit_eV": 1.05, "least_direct_gap_with_spin_orbit_eV": 1.05, "dimensions_of_bonding": 3, "is_polar": false, "nearest_neighbours_Å": {"Nb–Co": 2.44, "Co–Ga": 2.5, "Co–Bi": 2.59}, "neighbours": {"Nb": "4 Co (2 at 2.44 and 2 at 2.65 Å), 3 Ga (1 at 2.82 and 2 at 2.95 Å) and 3 Bi (2 at 2.95 and 1 at 3.04 Å)", "Co": "4 Nb (2 at 2.44 and 2 at 2.65 Å), 2 Ga at 2.50 Å and 2 Bi at 2.59 Å", "Ga": "4 Co at 2.50 Å and 6 Nb (2 at 2.82 and 4 at 2.95 Å)", "Bi": "4 Co at 2.59 Å and 6 Nb (4 at 2.95 and 2 at 3.04 Å)"}, "shortest_distances_of_other_pairs_Å": {"Nb–Nb": 4.0}, "lowest_mixture_of_other_formulas": [{"formula": "Co2NbGa", "space_group": "Fm-3m", "share_of_atoms": 0.667, "formation_energy_eV_per_atom": -0.344, "structure_is_from": "the Materials Project"}, {"formula": "Nb3Bi2", "space_group": "I4/mmm", "share_of_atoms": 0.278, "formation_energy_eV_per_atom": -0.067, "structure_is_from": "our own calculations"}, {"formula": "Bi", "share_of_atoms": 0.056}], "energy_above_that_mixture_meV_per_atom": 74}, "notes_on_the_results": {"notes": ["The formation energy is relative to bcc Nb, ferromagnetic fcc Co (lower in r²SCAN than its usual form), α-Ga and rhombohedral Bi.", "No moments survive from a start with parallel spins.", "The band gap is direct, at Γ."]}, "run_times": {"relaxation_and_ground_state": ["The learned potential PET-OMat, first guess at the structure, which DFT may not use (12 atoms): 7 s on 4 vCPUs (Intel Xeon).", "r²SCAN single point, 3 runs (12 atoms): from 9 s (32 k-points) to 24 s (75 k-points, spin-polarised) on 4 vCPUs (AMD EPYC), summing to 52 s.", "r²SCAN relaxation (12 atoms, 75 k-points, 5 steps): 21 s on 4 vCPUs (AMD EPYC).", "r²SCAN single point with band energies, 2 runs (12 atoms, 75 k-points): 14 s (bands at 9 k-points) and 25 s (bands at 49 k-points) on 4 vCPUs (AMD EPYC).", "r²SCAN+SOC single point with band energies (12 atoms, 32 k-points, bands at 7 k-points): 28 s on 4 vCPUs (AMD EPYC).", "Together these used 9.8 vCPU-minutes."]}}